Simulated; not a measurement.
{"formula": "CsY(CO3)2", "space_group": "C2/c", "property": "relaxed structure and formation energy", "method": {"name": "r²SCAN", "program": "dft", "known_error": "On oxides and halides in our tests, it missed measured formation enthalpies by 0.07 eV per atom and volumes by 1% on average. Its competing phases and elements may have used any of our builds. Put on one zero, their energies agreed within 0.13 meV per atom in nine of ten, but about one magnetic run in fifty ended in another state."}, "notes": ["A learned potential took the relaxation's first steps, and DFT finished it. No distortion of lower symmetry was looked for, except any that an order of spins or orbitals brings, so the crystal may be unstable against one.", "The hull is built from a list of measured and predicted phases of these elements, in the same method. Most of those were relaxed by a learned potential and then loosely by DFT, which in a few left the potential's cell as it was.", "In our tests the cohesive energies of 22 transition metals missed by 0.4 eV per atom on average, and a compound carries its elements' errors in proportion.", "A label such as O1 counts that element's sites, in the structure's order.", "The formation energy is relative to bcc Cs, hcp Y (ferromagnetic in r²SCAN, unlike the real metal; the moments lower that metal by about 40 meV per Y atom), graphite and O₂ molecules.", "The gap in r²SCAN is typically 20 to 30% too narrow, by our tests."], "structure": {"cell": {"a": 9.031, "b": 9.225, "c": 7.325, "beta": 111.06}, "sites": [["Cs", "4e", 0, 0.0959, 0.25], ["Y", "4e", 0, 0.5939, 0.25], ["C", "8f", 0.2186, 0.3713, 0.2352], ["O", "8f", 0.0825, 0.378, 0.0902], ["O", "8f", 0.1767, 0.2227, 0.7566], ["O", "8f", 0.2389, 0.4657, 0.3708]], "relaxed_in": "r²SCAN", "before_relaxation": {"source": "a calculated one from the Alexandria database", "space_group": "C2/c", "cell": {"a": 9.109, "b": 9.363, "c": 7.492, "beta": 111.79}, "sites": [["Cs", "4e", 0, 0.0984, 0.25], ["Y", "4e", 0, 0.5941, 0.25], ["C", "8f", 0.2195, 0.3712, 0.2326], ["O", "8f", 0.0825, 0.3783, 0.0873], ["O", "8f", 0.1759, 0.223, 0.757], ["O", "8f", 0.2406, 0.4658, 0.3667]]}}, "values": {"formation_energy_eV_per_atom": -2.301, "energy_above_hull_meV_per_atom": 12, "cohesive_energy_eV_per_atom": 6.01, "band_gap_eV": 4.86, "gap_is_direct": true, "least_direct_gap_eV": 4.86, "density_g_per_cm3": 3.99, "volume_Å3_per_atom": 14.24, "magnetic_order": "none", "dimensions_of_bonding": 3, "is_polar": false, "nearest_neighbours_Å": {"C–O": 1.27, "Y–O": 2.31, "Cs–O": 2.98}, "neighbours": {"Cs": "10 O at 2.98 to 3.38 Å and 4 C (2 at 3.24 and 2 at 3.25 Å) [2 more O at 3.66 Å]", "Y": "8 O (2 at 2.31, 4 at 2.34 and 2 at 2.55 Å)", "C": "3 O (1 at 1.27, 1 at 1.28 and 1 at 1.31 Å) and 2 Cs at 3.24 and 3.25 Å", "O1": "1 C at 1.31 Å, 2 Y at 2.34 and 2.55 Å and 1 Cs at 3.05 Å", "O2": "1 C at 1.27 Å, 1 Y at 2.31 Å and 2 Cs at 3.34 and 3.38 Å", "O3": "1 C at 1.28 Å, 1 Y at 2.34 Å and 2 Cs at 2.98 and 3.05 Å"}, "lowest_mixture_of_other_formulas": [{"formula": "Y2(CO3)3", "space_group": "I2_13", "share_of_atoms": 0.7, "formation_energy_eV_per_atom": -2.433, "structure_is_by_analogy": true}, {"formula": "Cs2CO3", "space_group": "P2_1/c", "share_of_atoms": 0.3, "formation_energy_eV_per_atom": -1.882, "structure_is_from": "the Materials Project"}], "energy_above_that_mixture_meV_per_atom": -34}, "notes_on_the_results": {"notes": ["Through its 8 O, Y shares edges with 2 Y and 2 C, and corners with 4 C. Through its 3 O, C shares an edge with 1 Y, and corners with 2 Y. That count leaves out Cs.", "The crystal lies 12 meV per atom above another structure of this formula, one built by analogy with a form of CsGdC₂O₆, in space group P-1. That structure has a formation energy of −2.313 eV per atom and 14.0 Å³ per atom, and is listed with 40 atoms in its primitive cell. On its own mesh of k-points, that structure's gap is 5.5 eV in r²SCAN.", "The relaxed crystal is itself among the listed phases, one from Alexandria.", "No moments survive from a start with parallel spins.", "The band gap is direct, at the zone-boundary point k = (0, 1, 0). Here k is in the reciprocal axes of the conventional cell."]}, "run_times": {"relaxation_and_ground_state": ["The learned potential PET-MAD, first guess at the structure, which DFT may not use (20 atoms): 19 s on 4 vCPUs (Intel Xeon).", "r²SCAN single point (20 atoms, 45 k-points, spin-polarised): 10 s on 4 vCPUs (AMD EPYC).", "r²SCAN single point (20 atoms, 144 k-points): 9 s on 16 vCPUs (AMD EPYC).", "r²SCAN relaxation (20 atoms, 45 k-points, 6 steps): 9 s on 16 vCPUs (AMD EPYC).", "r²SCAN single point with band energies (20 atoms, 45 k-points, bands at 78 k-points): 10 s on 16 vCPUs (AMD EPYC).", "r²SCAN single point with band energies (20 atoms, 45 k-points, bands at 5 k-points): 11 s on 4 vCPUs (AMD EPYC).", "Together these used 10 vCPU-minutes."]}}